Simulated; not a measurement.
{"property": "binding of a point defect to a dislocation", "host": "AlAs", "host_structure": "zinc-blende", "dislocation": "30° Shockley partial", "burgers_vector": "1/6⟨112⟩, 2.32 Å long", "line": "⟨110⟩", "glide_plane": "{111}", "core": "Al core", "form": "glide set, with its core atoms paired along the line", "defect": "Al in place of As", "series": ["Substitutes for As, and its vacancy, at the 30° Shockley partial (Al core) in AlAs, by defect", "Al in place of As at the dislocations of AlAs, by dislocation"], "definition": "The defect's energy in the perfect crystal less that at its best place found at the core, each over the same cell without it, so that a positive value means attraction. The defect is defined by the atoms added and removed, and may take any shape. The main value has the Fermi level at the middle of each method's own gap, and on each side the charge that HSE06 makes stable there, among those found. The cores' own bands keep their filling.", "cell": "A periodic cell of 576 atoms, 16.1 Å long along the line, has two straight dislocations of opposite sign, joined by a ribbon of intrinsic stacking fault. Each lies 19 Å from the nearest other, and the cell was strained to cancel its mean stress, except along the line. The two cores are chemically unlike, and can carry opposite charges, which shifts each one's electrostatic potential. One dislocation takes the defect.", "method": "Plane-wave PAW DFT in our DFT code, at 0 K, with no vibrations or spin–orbit coupling. Every run has a cutoff of 330 eV (the middle of its fade, and below the program's default for many elements), with our DFT code's larger frozen core for As, and Gaussian smearing of 0.01 eV. r²SCAN relaxed the structures, at its own lattice. The values in HSE06 and a dielectric-dependent r²SCAN hybrid (12.1% exact exchange, which is 1/ε∞ in r²SCAN) are single points on those. Each supercell's energy follows our DFT code's search for lower electronic states, magnetic ones included. The reference is a perfect supercell of 576 atoms with the same length along the line. Forces are under 0.02 eV/Å, at the k-point (¼, ¼, ¼). Charged cells have Kumagai and Oba's correction, with r²SCAN's static permittivity (a mean of 10.3), and the two cells are aligned by the potential at the atoms farthest from the cores. A charge counts only where our own test finds its carriers bound to the defect, and not spread through the cell or along a core. A carrier that only a hybrid's own relaxation would trap is missed.", "search": "At the core the learned potential PET-MAD made 68 relaxations, from unlike sites and from random leaps. At each charge of the main search another learned potential relaxed 48 starts. DFT relaxed 40 structures: the lowest of those and some sites picked for their strain or bonding, and at other charges its own lowest and some with a bond opened, and some for their likeness to the crystal's best. The perfect crystal was searched likewise, with 17 in DFT.", "known_errors": "This kind of calculation missed its small check against measurements. In Si, r²SCAN binds neutral O 44% and neutral B 90% more strongly than measured, and neutral Au 53% more weakly, though measurements average over sites. A weaker check of sites, mostly against images of nitride alloys, passed with 9 of 10: in eight cases in GaN, AlN and diamond (four from one experiment) r²SCAN puts the solute on the observed side of the core, as its size alone would, and in GaN it picks the dislocation that gathers more Al, but not the one that gathers more Mg. Binding energies in other hosts, and the charge levels, are unchecked. In 15 repeats, a cell with 1.8 times the atoms changed r²SCAN's binding by 0.025 eV (3%) on average, and by up to 0.08 eV (20%) for a charged dopant in GaAs. In 5, a longer line changed it by 0.016 eV (1%) on average. In 29 random cases, two searches from different seeds, one twice as wide and neither with exchanges of atoms, gave main values within 0.05 eV in 25. For a vacancy and an interstitial in SiC they differed by 0.6 and 0.7 eV (19 and 66%). In 6 cases the energy at some charge differed by over 0.1 eV, so the other charges and the levels are less sure. On 67 bindings in 14 semiconductors, r²SCAN in VASP differed by 0.024 eV (2%) on average, and at most by 0.18 eV (43%), for Cu in InP. That leaves out five in which VASP ended in another spin state, and those in which it gave no value. In 58 tests of r²SCAN, PBEsol and RPBE on small cells, these settings gave forces within 0.5% of those at 600 eV with the default cores.", "charge": {"at_the_core": 0, "in_the_perfect_crystal": 0}, "binding_energy_eV": {"r²SCAN": 1.38, "HSE06": 1.44, "dielectric-dependent r²SCAN hybrid": 1.4}, "agreement": "All find attraction. They span 0.06 eV, or 4% of their mean size.", "by_charge": {"+3": {"r²SCAN at the core": "5 Al at 2.46–3.00 Å, 1.0 μB, but not stable while the clean core is neutral, so the core itself may hold these carriers", "r²SCAN in the perfect crystal": "not calculated"}, "+2": {"r²SCAN at the core": "5 Al at 2.43–2.88 Å, 0.0 μB, but not stable while the clean core is neutral, so the core itself may hold these carriers", "r²SCAN in the perfect crystal": "4 Al at 2.65–3.07 Å, 2.0 μB, and metastable, as freeing carriers to a band gains 0.12 eV"}, "+1": {"r²SCAN at the core": "5 Al at 2.43–2.92 Å, 1.0 μB, but not stable while the clean core is neutral, so the core itself may hold these carriers", "r²SCAN in the perfect crystal": "4 Al at 2.66 Å, 3.0 μB"}, "0": {"r²SCAN at the core": "5 Al at 2.44–2.94 Å, 0.0 μB", "r²SCAN in the perfect crystal": "4 Al at 2.57–2.58 Å, 2.0 μB", "binding_eV": {"r²SCAN": 1.38, "HSE06": 1.44}}, "−1": {"r²SCAN at the core": "4 Al at 2.49–2.56 Å, 1.0 μB, but not stable while the clean core is neutral, so the core itself may hold these carriers", "r²SCAN in the perfect crystal": "4 Al at 2.49–2.52 Å, 1.0 μB"}, "−2": {"r²SCAN at the core": "4 Al at 2.44–2.49 Å, 0.0 μB, but not stable while the clean core is neutral, so the core itself may hold these carriers", "r²SCAN in the perfect crystal": "4 Al at 2.44–2.45 Å, 0.0 μB"}}, "charge_levels": {"about": "Transitions between the charges that count, in eV above the perfect crystal's valence edge, so with no shallow, hydrogen-like ones. HSE06 has only the charges that r²SCAN makes stable, or nearly so, in or near its gap, at the core or in the crystal. The core's are given only within the window in which the clean core stays neutral, as judged by the clean array's bands and by opening a bond to trap two carriers.", "r²SCAN": {"crystal's_gap": 1.81, "in_the_perfect_crystal": {"+1/0": 0.53, "0/−1": 0.97, "−1/−2": 1.45}, "window": [0.69, 1.4], "at_the_core": "none found", "binding_eV_with_the_Fermi_level_at_the_window's_ends": [1.41, 0.95]}, "HSE06": {"crystal's_gap": 2.09, "in_the_perfect_crystal": {"+2/+1": 0.05, "+1/0": 0.76, "0/−1": 1.15, "−1/−2": 1.6}, "window": [0.86, 1.83], "at_the_core": "none found", "binding_eV_with_the_Fermi_level_at_the_window's_ends": [1.47, 0.53]}}, "by_place": {"about": "r²SCAN's binding at each unlike place that it relaxed, with the charge 0 there and in the perfect crystal.", "columns": ["x from the core's middle (Å)", "y", "the clean site's volume (% over the crystal's)", "nearest atoms", "binding (eV)"], "rows": [[2.1, -0.5, 0.3, "5 Al at 2.44–2.94 Å, with 0 μB, for 2 in the crystal", 1.38], [-1.8, -0.5, -0.8, "5 Al at 2.43–2.92 Å, with 0 μB, for 2 in the crystal", 1.26], [2.1, -0.5, 8.7, "4 Al at 2.54–2.65 Å, with 0 μB, for 2 in the crystal", 0.95], [-0.4, -3.2, 4.3, "4 Al at 2.54–2.87 Å, with 0 μB, for 2 in the crystal", 0.65], [-3.9, -3.5, 2.1, "4 Al at 2.49–2.70 Å, with 0 μB, for 2 in the crystal", 0.19], [8.8, -10.3, 0.0, "4 Al at 2.54–2.61 Å", 0.03, "between the dislocations"], [-1.0, 6.2, -2.2, "4 Al at 2.48–3.09 Å, with 0 μB, for 2 in the crystal", -0.07]]}, "structures_in_r²SCAN": {"about": "Of the main states. Atoms are given in Å from the guest, with z along the line, and at the core y normal to {111}. The crystal's nearest neighbours are 2.46 Å apart. A Löwdin charge depends on its basis, and suits only a comparison of the two places.", "clean_core": {"period_ang": 8.03, "in_8.03_ang_of_line": {"rings_of_3_4_5_or_7_atoms": {"5": 3}, "atoms_without_their_four_usual_neighbours": {"Al bonded to 1 Al and 3 As": 2}}, "shortest_and_longest_bonds_ang": {"Al–As": [2.41, 2.56], "Al–Al": [2.59, 2.59]}, "least_and_greatest_bond_angle_deg": [87, 128]}, "at_the_core": {"ang_from_the_core's_middle": 2.1, "side": "away from the extra half-plane (stretched)", "clean_site's_Voronoi_volume_percent_over_the_crystal's": 0.3, "clean_site's_neighbours": {"Al": 4}, "electron's_potential_energy_at_the_clean_site_over_the_far_atoms'_eV": 0.3, "nearest_atoms": "5 Al at 2.44–2.94 Å", "ang_off_its_site": 0.52, "host_atoms_that_moved_over_0.3_bonds": 0, "Lowdin_charge_e": -0.35, "moment_added_to_the_cell_muB": 0.0, "atoms": ["Al 0.00 0.00 0.00", "Al -1.97 1.19 0.80", "Al 1.45 0.94 -1.78", "Al -0.26 -2.48 -0.08", "Al 0.96 1.02 2.31", "Al -1.64 1.01 -2.21", "As 0.09 0.06 -3.70", "As 0.95 -3.22 2.00", "As 1.51 3.40 -1.36", "As 1.01 -3.31 -2.03", "As 3.34 0.09 2.28", "As 3.69 0.02 -1.75", "As -2.61 -3.25 -0.38", "As -1.98 3.58 0.95", "As -4.05 0.08 1.33", "Al 0.36 4.24 0.68", "As -0.06 0.12 4.40"]}, "in_the_perfect_crystal": {"nearest_atoms": "4 Al at 2.57–2.58 Å", "ang_off_its_site": 0.01, "host_atoms_that_moved_over_0.3_bonds": 0, "Lowdin_charge_e": -0.16, "moment_added_to_the_cell_muB": 2.0, "guest's_Hirshfeld_moment_muB": 0.57, "relaxation_volume_from_the_cell's_pressure_ang3": 9.7, "atoms": ["Al 0.00 0.00 0.00", "Al 2.46 0.74 0.00", "Al -1.29 0.91 -2.03", "Al -1.29 0.91 2.03", "Al 0.11 -2.57 0.00", "As 2.31 3.23 0.00", "As -0.02 0.01 -3.98", "As -0.02 0.01 3.98", "As -2.28 -3.26 0.00", "As -1.19 3.35 -2.02", "As -1.19 3.35 2.02", "As 3.54 -0.03 -2.05", "As 1.20 -3.33 -2.05", "As 3.54 -0.03 2.05", "As 1.20 -3.33 2.05", "As -3.56 0.00 -2.02", "As -3.56 0.00 2.03"]}}, "run_times": ["r²SCAN relaxation of the host alone in the dipole's cell, with a search for lower electronic states, in our DFT code (576 atoms): 28 s on one H100.", "a search of a defect's sites and shapes, with the learned potential PET-MAD, 2 runs (576 atoms): 306 to 313 s each on 16 vCPUs (AMD EPYC).", "r²SCAN relaxation of the defect in the dipole's cell, with a search for lower electronic states, in our DFT code, 40 runs (576 atoms): 29 to 306 s each on one H100.", "relaxations with a learned potential, and not DFT, 11 runs (576 atoms): 4 to 18 s each on one shared H100.", "r²SCAN relaxation of the host after the guest has left, in the dipole's cell, with a search for lower electronic states, in our DFT code, 4 runs (576 atoms): 35 to 52 s each on one H100.", "HSE06 single point of the defect in the dipole's cell, with a search for lower electronic states, in our DFT code, 5 runs (576 atoms): 49 to 52 s each on one H100.", "HSE06 single point of the host alone in the dipole's cell, with a search for lower electronic states, in our DFT code (576 atoms): 48 s on one H100.", "r²SCAN relaxation of carriers that the clean core traps, in the dipole's cell, with a search for lower electronic states, in our DFT code, 2 runs (576 atoms): 27 to 141 s each on one H100.", "HSE06 single point of carriers that the clean core traps, in the dipole's cell, with a search for lower electronic states, in our DFT code (576 atoms): 49 s on one H100.", "dielectric-dependent r²SCAN hybrid single point of the defect in the dipole's cell, with a search for lower electronic states, in our DFT code (576 atoms): 68 s on one H100.", "dielectric-dependent r²SCAN hybrid single point of the host alone in the dipole's cell, with a search for lower electronic states, in our DFT code (576 atoms): 67 s on one H100.", "r²SCAN relaxation of the host alone in the perfect supercell, with a search for lower electronic states, in our DFT code (576 atoms): 24 s on one H100.", "r²SCAN relaxation of the defect in the perfect supercell, with a search for lower electronic states, in our DFT code, 17 runs (576 atoms): 29 to 312 s each on one H100.", "HSE06 single point of the defect in the perfect supercell, with a search for lower electronic states, in our DFT code, 5 runs (576 atoms): 49 to 63 s each on one H100.", "HSE06 single point of the host alone in the perfect supercell, with a search for lower electronic states, in our DFT code (576 atoms): 50 s on one H100.", "dielectric-dependent r²SCAN hybrid single point of the defect in the perfect supercell, with a search for lower electronic states, in our DFT code (576 atoms): 76 s on one H100.", "dielectric-dependent r²SCAN hybrid single point of the host alone in the perfect supercell, with a search for lower electronic states, in our DFT code (576 atoms): 72 s on one H100."]}